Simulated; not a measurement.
{"formula": "SrInSe2", "space_group": "P1", "property": "band gap", "method": {"name": "HSE06, without phonons or spin–orbit coupling, but for the values that name the coupling", "program": "dft", "known_error": "In our tests on 150 semiconductors to which it gave 1 to 4 eV, HSE06 missed the measured gap by 0.3 eV on average, and was up to about 1 eV too narrow in ionic ones."}, "notes": ["Coordinates of k are in the reciprocal axes of the conventional cell."], "structure": {"cell": {"a": 4.191, "b": 7.763, "c": 8.755, "alpha": 115.24, "beta": 92.8, "gamma": 99.74}, "sites": [["Sr", "1a", 0, 0, 0], ["Sr", "1a", 0.2256, 0.6033, 0.3638], ["In", "1a", 0.7335, 0.1762, 0.5769], ["In", "1a", 0.7676, 0.467, 0.9042], ["Se", "1a", 0.213, 0.2041, 0.4059], ["Se", "1a", 0.3752, 0.718, 0.0461], ["Se", "1a", 0.6295, 0.3206, 0.1181], ["Se", "1a", 0.8048, 0.8657, 0.617]], "relaxed_in": "r²SCAN+rVV10", "starting_structure": "a calculated one from the Alexandria database"}, "values": {"band_gap_eV": 1.76, "gap_type": "direct", "valence_top_at": "zone-boundary point k = (0, 0, 0.5)", "conduction_bottom_at": "zone-boundary point k = (0, 0, 0.5)", "least_direct_gap_eV": 1.76, "band_gap_with_spin_orbit_eV": 1.74}, "ground_state": {"method": "r²SCAN+rVV10", "program": "dft", "energy_above_hull_meV_per_atom": 113, "band_gap_eV": 1.41, "magnetic_order": "none"}, "notes_on_the_results": {"notes": ["The gap with spin–orbit coupling is HSE06's, less the 0.02 eV that the coupling takes from the gap in r²SCAN on this structure."]}, "run_times": {"this_property": ["HSE06 single point with band energies (8 atoms, 72 k-points, bands at 4 k-points): 56 s on 16 vCPUs (AMD EPYC).", "r²SCAN single point (8 atoms, 48 k-points): 17 s on 4 vCPUs (Intel Xeon).", "r²SCAN single point (8 atoms, 180 k-points): 23 s on 16 vCPUs (Intel Xeon).", "r²SCAN single point with band energies (8 atoms, 48 k-points, bands at 169 k-points): 32 s on 16 vCPUs (Intel Xeon).", "r²SCAN single point with band energies (8 atoms, 48 k-points, bands at 24 k-points): 23 s on 4 vCPUs (Intel Xeon).", "r²SCAN+SOC single point with band energies (8 atoms, 48 k-points, with a search for the band edges over many further k-points): 63 s on 16 vCPUs (Intel Xeon).", "Together these used 49 vCPU-minutes.", "Of these, the runs added for a study of the band edges with spin–orbit coupling (methods run: r²SCAN, r²SCAN+SOC) used 34 vCPU-minutes.", "A calculation may also rest on runs that weren't added for it."]}}